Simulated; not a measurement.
{"formula": "Na2PbNpCl8", "space_group": "P2/m", "property": "relaxed structure and formation energy", "method": {"name": "r²SCAN+U (U = 1 eV on Np)", "program": "dft", "known_error": "On 18 oxides and halides of Np and Pu in our tests, each left out of the fit of its elements' energies, it missed measured formation enthalpies by 0.04 eV per atom on average, but, partly against estimated enthalpies, it put some halides 0.05 to 0.27 too low."}, "notes": ["A learned potential took the relaxation's first steps, and DFT finished it. No distortion of lower symmetry was looked for, except any that an order of spins or orbitals brings, so the crystal may be unstable against one.", "The values with spin–orbit coupling rest on a further run, with no atom moved and the spins started along c. All the others leave it out. Without spin–orbit coupling, the formation energy of a compound of Pb or Bi is probably too low.", "The hull is built from a list of measured and predicted phases of these elements, in the same method. Most of those were relaxed by a learned potential and then loosely by DFT, which in a few left the potential's cell as it was.", "The energies of the metals with a U, and of O₂, F₂ and Cl₂, each have a shift that is fitted to measured formation enthalpies.", "In our tests on halides, partly against estimated enthalpies, the method favoured trivalent Np too much, by up to 0.25 eV per atom, which bears on the energy above the hull.", "A label such as Cl1 counts that element's sites, in the structure's order.", "The formation energy is relative to bcc Na, fcc Pb, Np's fitted energy and Cl₂'s fitted energy.", "Our list of phases has no other structure of this formula, so none was compared.", "The moments on neptunium are the spins alone, without the orbital moment, which opposes the spin and is usually as large or larger. The real moments on neptunium, and their order, may be quite different, or they may vanish.", "Neptunium has no stable isotope, so this crystal is radioactive.", "The formation energy isn't corrected for spin–orbit coupling.", "In our tests on NpO₂ and PuO₂, the gap in r²SCAN+U was 0.9 to 1.4 eV too narrow (against the measured gaps in McCleskey et al., J. Appl. Phys. 113, 013515, 2013).", "r²SCAN+U can choose the wrong magnetic order, or give one to a crystal that really has none."], "caution": "Some of these results are doubtful; see the notes after them.", "structure": {"cell": {"a": 6.333, "b": 8.568, "c": 6.557, "beta": 92}, "sites": [["Na", "2i", 0, 0.2402, 0], ["Pb", "1g", 0.5, 0, 0.5], ["Np", "1h", 0.5, 0.5, 0.5], ["Cl", "2m", 0.2239, 0, 0.1632], ["Cl", "2n", 0.2399, 0.5, 0.1822], ["Cl", "4o", 0.2758, 0.2766, 0.6622]], "relaxed_in": "r²SCAN+U (U = 1 eV on Np)", "before_relaxation": {"source": "a calculated one from the Alexandria database", "space_group": "P2/m", "cell": {"a": 6.515, "b": 8.632, "c": 6.658, "beta": 92.79}, "sites": [["Na", "2i", 0, 0.2394, 0], ["Pb", "1g", 0.5, 0, 0.5], ["Np", "1h", 0.5, 0.5, 0.5], ["Cl", "2m", 0.2123, 0, 0.1761], ["Cl", "2n", 0.2305, 0.5, 0.1967], ["Cl", "4o", 0.2931, 0.2779, 0.6703]]}}, "values": {"formation_energy_eV_per_atom": -1.887, "energy_above_hull_meV_per_atom": 42, "band_gap_eV": 1.31, "gap_is_direct": true, "least_direct_gap_eV": 1.31, "density_g_per_cm3": 3.61, "volume_Å3_per_atom": 29.63, "magnetic_order": "ferromagnetic", "kind_of_order_is_decided_in_this_method": false, "net_moment_μB_per_formula_unit": 3.0, "band_gap_with_spin_orbit_eV": 1.27, "dimensions_of_bonding": 3, "is_polar": false, "nearest_neighbours_Å": {"Np–Cl": 2.61, "Na–Cl": 2.7, "Pb–Cl": 2.77}, "neighbours": {"Na": "6 Cl (2 at 2.70, 2 at 2.89 and 2 at 2.93 Å) [NaCl₆ octahedron, angles 81 to 99°]", "Pb": "6 Cl (2 at 2.77 and 4 at 2.98 Å) [PbCl₆ octahedron, angles 75 to 105°]", "Np": "6 Cl (2 at 2.61 and 4 at 2.63 Å) [NpCl₆ octahedron, angles 87 to 93°]", "Cl1": "2 Na at 2.70 Å and 1 Pb at 2.77 Å", "Cl2": "1 Np at 2.61 Å and 2 Na at 2.93 Å", "Cl3": "1 Np at 2.63 Å, 1 Na at 2.89 Å and 1 Pb at 2.98 Å"}, "lowest_mixture_of_other_formulas": [{"formula": "Na2NpCl6", "space_group": "P4_2/mnm", "share_of_atoms": 0.75, "formation_energy_eV_per_atom": -2.111, "structure_is_from": "Alexandria"}, {"formula": "PbCl2", "space_group": "Pnma", "share_of_atoms": 0.25, "formation_energy_eV_per_atom": -1.383, "structure_is_from": "the Materials Project"}], "energy_above_that_mixture_meV_per_atom": 42}, "notes_on_the_results": {"notes": ["Another state ties with parallel spins, which are shown by convention.", "The lowest orders that were compared lie within 1 meV per magnetic atom of each other, so in this method the crystal would order only below about 10 K, if at all, unless other pairs of spins couple more strongly.", "Through its 6 Cl, Na shares edges with 2 Na, and corners with 4 Pb and 4 Np. Through its 6 Cl, Pb shares edges with 2 Np, and corners with 8 Na. Through its 6 Cl, Np shares edges with 2 Pb, and corners with 8 Na.", "The magnetic order is undecided, since the lowest states are too close to rank with confidence.", "Occupations of the f shells' natural orbitals, out of 1 for each spin, with U = 1 eV on Np: Np, majority 1.00 × 3, 0.16, 0.14 × 2, 0.00 and minority 0.10 × 2, 0.09, 0.03 × 3, 0.00. These 5f orbitals are found without spin–orbit coupling, which would mix them, so the real states are combinations of them.", "The electrons with a U may settle in several states, and this is the lowest that a search found in this cell.", "The band gap is direct, at the zone-boundary point k = (0.5, 0.5, 0). Both edges of the gap belong to the majority spin. The conduction bands are as low at the zone-boundary point k = (0.5, 0, 0), to within 0.01 eV. Here k is in the reciprocal axes of the conventional cell."]}, "run_times": {"relaxation_and_ground_state": ["The learned potential PET-OMat, first guess at the structure, which DFT may not use (12 atoms): 7 s on 4 vCPUs (AMD EPYC).", "r²SCAN+U single point, 9 runs (12 atoms): from 35 s (16 k-points, spin-polarised, light settings) to 88 s (36 k-points, spin-polarised) on 4 vCPUs (Intel Xeon), summing to 8.2 min.", "r²SCAN+U single point, 10 runs (spin-polarised): from 15 s (24 atoms, 16 k-points, light settings) to 71 s (24 atoms, 60 k-points) on 16 vCPUs, summing to 5.8 min.", "r²SCAN+U search for the lowest filling of the orbitals, 2 runs (12 atoms, 8 k-points, spin-polarised, light settings): 38 s to 2.6 min each on 4 vCPUs (Intel Xeon).", "r²SCAN+U relaxation (12 atoms, 36 k-points, spin-polarised, 12 steps): 2.5 min on 16 vCPUs (Intel Xeon).", "r²SCAN+U single point with band energies, 3 runs (12 atoms, 120 k-points, spin-polarised): from 53 s (bands at 40 k-points) to 76 s (bands at 90 k-points) on 16 vCPUs (Intel Xeon), summing to 3.3 min.", "r²SCAN+U single point with band energies (12 atoms, 24 k-points, bands at 16 k-points, spin-polarised): 81 s on 4 vCPUs (Intel Xeon).", "r²SCAN+U+SOC single point with band energies (12 atoms, 24 k-points, bands at 16 k-points): 2.1 min on 16 vCPUs (Intel Xeon).", "Together these used 4.5 vCPU-hours."]}}